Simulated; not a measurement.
{"material": "MoP on 3C-SiC(001)", "family": "contacts to silicon carbide", "design": {"semiconductor": "3C-SiC", "face": "(001)", "contact": "MoP"}, "name": "MoP on 3C-SiC(001)", "semiconductor": "3C-SiC", "semiconductor_face": "(001)", "contact": "MoP", "contact_structure": "relaxed from COD 1539074", "contact_space_group": "P-6m2", "spin": "none, so any magnetic order is left out", "terminating_element": null, "segregated_element": null, "method": "Periodic cells of alternating semiconductor and contact, each with two interfaces and its own orientation of the contact, which takes the strain. The learned potential PET-MAD chose each cell's endings and arrangement. Our DFT code then relaxed all but the semiconductor's middle in r²SCAN (PAW, 480 eV). A barrier joins r²SCAN's Fermi level to the bulk's HSE06 band edges through the electrostatic potential in that middle, with spin–orbit coupling in the valence edge. It and the interface energy are means of the cell's two interfaces. The interface energy is against the bulk semiconductor and the strained contact, whose strain energy is the learned potential's, at the chemical potentials given, which are in the middle of any range that is left free, and against the pure element for any added atoms. That with no reservoir has each cell at the potentials that favour it least, of those that the two crystals allow. A relaxation has settled once its forces are under 0.12 eV/Å and the next step promises under 0.03 eV, or once they are under 0.35 eV/Å and two steps have gained under 0.03 eV.", "check_against_measurements": {"summary": "This method failed its comparison with measurements on such contacts. Against 8 published barriers of cleanly laid or reacted contacts on bare 6H-SiC, it was 0.39 eV off (root mean square), and 0.18 eV too high on average. Seven more, on oxygen-covered 3C-SiC, were 0.71 eV too low. Over all 15, the difference between two contacts was 0.51 eV off, which is worse than the 0.41 eV of predicting none, and had the right sign in only 12 of 23 pairs that differ by 0.2 eV or more. Most compounds, and interface energies, are unchecked. The calculated gaps are 0.11 to 0.14 eV under the measured ones in Hara's thesis (Kyoto University). So these values are this method's, and aren't known to be a real contact's.", "properties": {}}, "notes": ["every interface is clean and at 0 K; the search lets the outer 3 to 4 Å of each crystal mix, which for a reactive metal can take up most or all of the contact, as that may be only 11 Å thick", "the search is short and can miss the lowest arrangement, and the barriers have no image lowering or band bending", "the k-mesh is shifted to leave out the zone's centre, so states at a band's very edge aren't sampled; a negative barrier means that the Fermi level lies in the band, and its size is rough", "VASP supplied the band edges' small steps from the k-mesh to the true extrema, and the spin–orbit shift"], "electron_barrier_eV": 0.69, "hole_barrier_eV": 1.53, "hse06_band_gap_eV": 2.22, "interface_energy_J_per_m2": 1.5, "interface_energy_with_no_reservoir_J_per_m2": 1.8, "values_are": "means over the cells", "cells_without_a_result": 0, "barrier_standard_error_eV": 0.34, "barrier_standard_error_is": "from the difference between a cell's two interfaces", "chemical_potentials_against_the_elements_eV": {"Si": -0.36, "C": -0.36, "Mo": -0.71, "P": -0.71}, "cells": [{"contact_face": "(10-10)", "contact_strains_percent": [-3.2, -4.8], "area_angstrom2": 37.9, "formula": "C40Mo20P20Si44", "electron_barrier_eV": 0.68, "hole_barrier_eV": 1.54, "interface_energy_J_per_m2": 1.51, "rough_electron_barriers_at_the_semiconductors_upper_and_lower_faces_from_the_field_in_its_middle_eV": [1.22, 0.15], "k_mesh": [4, 4, 1], "largest_force_eV_per_angstrom": 0.06, "relaxation_settled": true, "thickest_mixed_layer_angstrom": 0.0, "contact_atoms": 40, "contact_atoms_over_3.6_angstrom_from_the_semiconductors": 28, "structure_from_the_learned_potential": {"lattice_angstrom": [[6.157, 0.0, 0.0], [0.0, 6.157, 0.0], [1.545, -0.021, 38.572]], "species": ["P", "P", "P", "P", "Mo", "Mo", "Mo", "Mo", "P", "P", "P", "P", "Si", "Si", "Si", "Si", "C", "C", "C", "C", "Si", "Si", "Si", "Si", "C", "C", "C", "C", "Si", "Si", "Si", "Si", "C", "C", "C", "C", "Si", "Si", "Si", "Si", "C", "C", "C", "C", "Si", "Si", "Si", "Si", "C", "C", "C", "C", "Si", "Si", "Si", "Si", "C", "C", "C", "C", "Si", "Si", "Si", "Si", "C", "C", "C", "C", "Si", "Si", "Si", "Si", "C", "C", "C", "C", "Si", "Si", "Si", "Si", "C", "C", "C", "C", "Si", "Si", "Si", "Si", "C", "C", "C", "C", "Si", "Si", "Si", "Si", "Mo", "Mo", "Mo", "Mo", "P", "P", "P", "P", "Mo", "Mo", "Mo", "Mo", "P", "P", "P", "P", "Mo", "Mo", "Mo", "Mo", "P", "P", "P", "P", "Mo", "Mo", "Mo", "Mo"], "cartesian_positions_angstrom": [[3.068, 1.549, -15.456], [3.068, 4.628, -15.456], [6.147, 1.549, -15.442], [6.147, 4.628, -15.442], [3.074, 3.088, -13.618], [3.074, 0.009, -13.618], [6.153, 3.087, -13.6], [6.153, 0.008, -13.6], [1.556, 4.626, -12.47], [4.592, 4.627, -12.47], [1.556, 1.548, -12.47], [4.592, 1.548, -12.47], [1.167, 4.622, -10.269], [4.987, 1.544, -10.27], [4.987, 4.622, -10.27], [1.167, 1.544, -10.269], [1.535, 3.083, -9.271], [4.619, 0.004, -9.272], [1.535, 0.004, -9.272], [4.619, 3.083, -9.272], [3.077, 3.081, -8.204], [3.077, 0.003, -8.204], [6.156, 3.082, -8.132], [-0.0, 0.004, -8.132], [3.078, 1.542, -7.109], [3.078, 4.62, -7.11], [-0.001, 4.621, -7.068], [-0.001, 1.543, -7.068], [1.55, 4.62, -5.988], [1.549, 1.541, -5.988], [4.607, 1.541, -5.987], [4.607, 4.619, -5.988], [1.542, 0.001, -4.905], [1.542, 3.08, -4.906], [4.614, 0.001, -4.905], [4.614, 3.08, -4.905], [3.079, 3.079, -3.81], [3.079, 0.0, -3.81], [6.157, 3.079, -3.81], [6.157, 0.0, -3.81], [3.079, 4.618, -2.721], [3.079, 1.539, -2.721], [6.157, 4.618, -2.721], [6.157, 1.539, -2.721], [4.618, 1.539, -1.633], [4.618, 4.618, -1.633], [1.539, 1.539, -1.633], [1.539, 4.618, -1.633], [4.618, 3.079, -0.544], [4.618, 0.0, -0.544], [1.539, 3.079, -0.544], [1.539, 0.0, -0.544], [0.0, 0.0, 0.544], [0.0, 3.079, 0.544], [3.079, 0.0, 0.544], [3.079, 3.079, 0.544], [0.0, 1.539, 1.633], [0.0, 4.618, 1.633], [3.079, 1.539, 1.633], [3.079, 4.618, 1.633], [1.539, 4.618, 2.721], [1.539, 1.539, 2.721], [4.618, 4.618, 2.721], [4.618, 1.539, 2.721], [1.539, 0.0, 3.81], [1.539, 3.079, 3.81], [4.618, 0.0, 3.81], [4.618, 3.079, 3.81], [3.079, 3.077, 4.902], [3.079, -0.002, 4.902], [6.158, 3.077, 4.902], [6.157, -0.002, 4.902], [6.158, 4.616, 5.99], [3.079, 4.616, 5.99], [3.079, 1.537, 5.989], [6.158, 1.537, 5.989], [1.54, 1.536, 7.084], [1.54, 4.614, 7.085], [4.618, 4.615, 7.085], [4.618, 1.536, 7.084], [1.539, 3.075, 8.172], [1.539, -0.003, 8.172], [4.618, 6.154, 8.172], [4.618, 3.074, 8.171], [6.158, 6.152, 9.27], [6.158, 3.073, 9.27], [3.08, 3.074, 9.269], [3.079, 6.152, 9.27], [3.079, 1.534, 10.345], [6.158, 1.534, 10.346], [6.158, 4.612, 10.346], [3.079, 4.612, 10.346], [1.541, 1.534, 11.463], [1.541, 4.613, 11.464], [4.62, 4.613, 11.463], [4.62, 1.534, 11.463], [1.534, 6.152, 13.535], [1.534, 3.074, 13.535], [4.612, 3.074, 13.535], [4.612, 6.152, 13.535], [6.15, 4.612, 14.457], [6.15, 1.533, 14.457], [3.072, 4.612, 14.457], [3.072, 1.533, 14.457], [6.15, 3.074, 16.38], [6.15, -0.005, 16.38], [3.072, -0.005, 16.38], [3.072, 3.074, 16.38], [4.61, 4.612, 17.362], [1.532, 4.612, 17.361], [4.61, 1.533, 17.362], [1.532, 1.533, 17.361], [1.534, 6.15, 19.244], [4.613, 6.15, 19.246], [1.534, 3.072, 19.244], [4.613, 3.072, 19.246], [6.152, 4.61, 20.24], [3.072, 4.61, 20.24], [6.152, 1.531, 20.24], [3.072, 1.531, 20.24], [3.073, 6.149, 22.118], [6.155, 6.149, 22.118], [3.073, 3.07, 22.118], [6.155, 3.07, 22.118]]}, "structure_relaxed_in_r2scan": {"lattice_angstrom": [[6.157, 0.0, 0.0], [0.0, 6.157, 0.0], [1.538, -0.007, 38.699]], "species": ["P", "P", "P", "P", "Mo", "Mo", "Mo", "Mo", "P", "P", "P", "P", "Si", "Si", "Si", "Si", "C", "C", "C", "C", "Si", "Si", "Si", "Si", "C", "C", "C", "C", "Si", "Si", "Si", "Si", "C", "C", "C", "C", "Si", "Si", "Si", "Si", "C", "C", "C", "C", "Si", "Si", "Si", "Si", "C", "C", "C", "C", "Si", "Si", "Si", "Si", "C", "C", "C", "C", "Si", "Si", "Si", "Si", "C", "C", "C", "C", "Si", "Si", "Si", "Si", "C", "C", "C", "C", "Si", "Si", "Si", "Si", "C", "C", "C", "C", "Si", "Si", "Si", "Si", "C", "C", "C", "C", "Si", "Si", "Si", "Si", "Mo", "Mo", "Mo", "Mo", "P", "P", "P", "P", "Mo", "Mo", "Mo", "Mo", "P", "P", "P", "P", "Mo", "Mo", "Mo", "Mo", "P", "P", "P", "P", "Mo", "Mo", "Mo", "Mo"], "cartesian_positions_angstrom": [[3.075, 1.542, -15.572], [3.075, 4.621, -15.572], [6.153, 1.542, -15.548], [6.153, 4.621, -15.548], [3.076, 3.081, -13.709], [3.076, 0.003, -13.709], [6.154, 3.081, -13.666], [6.154, 0.003, -13.666], [1.555, 4.621, -12.499], [4.596, 4.621, -12.498], [1.555, 1.542, -12.499], [4.596, 1.542, -12.498], [1.172, 4.619, -10.287], [4.982, 1.541, -10.287], [4.982, 4.619, -10.286], [1.172, 1.541, -10.287], [1.541, 3.08, -9.274], [4.614, 0.001, -9.273], [1.54, 0.001, -9.274], [4.614, 3.08, -9.273], [3.078, 3.08, -8.21], [3.077, 0.001, -8.21], [6.156, 3.08, -8.141], [-0.001, 0.001, -8.141], [3.078, 1.54, -7.11], [3.078, 4.619, -7.109], [-0.001, 4.619, -7.069], [-0.001, 1.54, -7.07], [1.55, 4.618, -5.991], [1.55, 1.54, -5.992], [4.606, 1.54, -5.992], [4.605, 4.618, -5.991], [1.543, 0.0, -4.907], [1.543, 3.078, -4.907], [4.614, 0.001, -4.907], [4.614, 3.078, -4.907], [3.079, 3.079, -3.81], [3.079, 0.0, -3.81], [6.157, 3.079, -3.81], [6.157, 0.0, -3.81], [3.079, 4.618, -2.721], [3.079, 1.539, -2.721], [6.157, 4.618, -2.721], [6.157, 1.539, -2.721], [4.618, 1.539, -1.633], [4.618, 4.618, -1.633], [1.539, 1.539, -1.633], [1.539, 4.618, -1.633], [4.618, 3.079, -0.544], [4.618, 0.0, -0.544], [1.539, 3.079, -0.544], [1.539, 0.0, -0.544], [0.0, 0.0, 0.544], [0.0, 3.079, 0.544], [3.079, 0.0, 0.544], [3.079, 3.079, 0.544], [0.0, 1.539, 1.633], [0.0, 4.618, 1.633], [3.079, 1.539, 1.633], [3.079, 4.618, 1.633], [1.539, 4.618, 2.721], [1.539, 1.539, 2.721], [4.618, 4.618, 2.721], [4.618, 1.539, 2.721], [1.539, 0.0, 3.81], [1.539, 3.079, 3.81], [4.618, 0.0, 3.81], [4.618, 3.079, 3.81], [3.078, 3.078, 4.907], [3.078, -0.001, 4.907], [6.157, 3.078, 4.907], [6.157, -0.001, 4.907], [6.157, 4.617, 5.993], [3.078, 4.617, 5.994], [3.078, 1.538, 5.994], [6.157, 1.538, 5.993], [1.539, 1.538, 7.092], [1.539, 4.616, 7.092], [4.618, 4.617, 7.092], [4.618, 1.538, 7.092], [1.539, 3.077, 8.178], [1.539, -0.002, 8.178], [4.617, 6.156, 8.179], [4.617, 3.077, 8.178], [6.157, 6.155, 9.276], [6.157, 3.077, 9.276], [3.078, 3.077, 9.276], [3.078, 6.155, 9.276], [3.078, 1.538, 10.361], [6.156, 1.537, 10.361], [6.156, 4.616, 10.361], [3.078, 4.616, 10.361], [1.539, 1.537, 11.468], [1.539, 4.616, 11.468], [4.617, 4.616, 11.468], [4.617, 1.537, 11.468], [1.535, 6.154, 13.559], [1.535, 3.075, 13.558], [4.614, 3.075, 13.559], [4.614, 6.154, 13.559], [6.153, 4.614, 14.434], [6.153, 1.536, 14.434], [3.074, 4.614, 14.434], [3.074, 1.536, 14.434], [6.152, 3.075, 16.353], [6.152, -0.004, 16.353], [3.074, -0.004, 16.353], [3.074, 3.075, 16.353], [4.613, 4.614, 17.332], [1.534, 4.614, 17.337], [4.613, 1.535, 17.332], [1.534, 1.535, 17.337], [1.534, 6.153, 19.24], [4.613, 6.153, 19.228], [1.534, 3.074, 19.24], [4.613, 3.074, 19.228], [6.151, 4.614, 20.238], [3.075, 4.614, 20.238], [6.151, 1.535, 20.238], [3.075, 1.535, 20.238], [3.071, 6.153, 22.124], [6.155, 6.153, 22.124], [3.071, 3.074, 22.124], [6.155, 3.074, 22.124]]}}, {"contact_face": "(10-10)", "contact_strains_percent": [-3.2, -4.8], "area_angstrom2": 37.9, "formula": "C40Mo20P20Si44", "electron_barrier_eV": 0.7, "hole_barrier_eV": 1.52, "interface_energy_J_per_m2": 1.49, "rough_electron_barriers_at_the_semiconductors_upper_and_lower_faces_from_the_field_in_its_middle_eV": [1.13, 0.27], "k_mesh": [4, 4, 1], "largest_force_eV_per_angstrom": 0.102, "relaxation_settled": true, "thickest_mixed_layer_angstrom": 0.0, "contact_atoms": 40, "contact_atoms_over_3.6_angstrom_from_the_semiconductors": 28, "structure_from_the_learned_potential": {"lattice_angstrom": [[6.157, 0.0, 0.0], [0.0, 6.157, 0.0], [1.536, 3.061, 38.627]], "species": ["P", "P", "P", "P", "Mo", "Mo", "Mo", "Mo", "P", "P", "P", "P", "Si", "Si", "Si", "Si", "C", "C", "C", "C", "Si", "Si", "Si", "Si", "C", "C", "C", "C", "Si", "Si", "Si", "Si", "C", "C", "C", "C", "Si", "Si", "Si", "Si", "C", "C", "C", "C", "Si", "Si", "Si", "Si", "C", "C", "C", "C", "Si", "Si", "Si", "Si", "C", "C", "C", "C", "Si", "Si", "Si", "Si", "C", "C", "C", "C", "Si", "Si", "Si", "Si", "C", "C", "C", "C", "Si", "Si", "Si", "Si", "C", "C", "C", "C", "Si", "Si", "Si", "Si", "C", "C", "C", "C", "Si", "Si", "Si", "Si", "Mo", "Mo", "Mo", "Mo", "P", "P", "P", "P", "Mo", "Mo", "Mo", "Mo", "P", "P", "P", "P", "Mo", "Mo", "Mo", "Mo", "P", "P", "P", "P", "Mo", "Mo", "Mo", "Mo"], "cartesian_positions_angstrom": [[4.615, 0.009, -15.46], [1.537, 3.087, -15.46], [1.537, 0.009, -15.46], [4.615, 3.087, -15.46], [3.076, 0.014, -13.619], [-0.002, 3.092, -13.619], [-0.002, 6.157, -13.618], [3.076, 3.079, -13.618], [1.559, 4.627, -12.476], [4.638, 1.548, -12.476], [1.513, 1.549, -12.477], [4.591, 4.627, -12.476], [1.909, 1.544, -10.274], [4.246, 1.544, -10.272], [1.168, 4.622, -10.272], [4.987, 4.623, -10.273], [1.538, 0.004, -9.271], [1.538, 3.083, -9.271], [4.617, 0.004, -9.27], [4.616, 3.083, -9.27], [3.077, 6.133, -8.169], [3.077, 3.109, -8.168], [-0.001, 3.054, -8.169], [-0.0, 0.031, -8.169], [3.078, 1.542, -7.102], [-0.001, 4.621, -7.104], [3.078, 4.621, -7.074], [-0.001, 1.542, -7.074], [1.543, 1.541, -5.988], [1.534, 4.62, -5.988], [4.613, 1.541, -5.987], [4.622, 4.62, -5.988], [1.539, 0.001, -4.905], [1.539, 3.08, -4.905], [4.617, 0.001, -4.905], [4.617, 3.08, -4.905], [3.079, 3.079, -3.81], [3.079, 0.0, -3.81], [6.157, 3.079, -3.81], [6.157, 0.0, -3.81], [3.079, 4.618, -2.721], [3.079, 1.539, -2.721], [6.157, 4.618, -2.721], [6.157, 1.539, -2.721], [4.618, 1.539, -1.633], [4.618, 4.618, -1.633], [1.539, 1.539, -1.633], [1.539, 4.618, -1.633], [4.618, 3.079, -0.544], [4.618, 0.0, -0.544], [1.539, 3.079, -0.544], [1.539, 0.0, -0.544], [0.0, 0.0, 0.544], [0.0, 3.079, 0.544], [3.079, 0.0, 0.544], [3.079, 3.079, 0.544], [0.0, 1.539, 1.633], [0.0, 4.618, 1.633], [3.079, 1.539, 1.633], [3.079, 4.618, 1.633], [1.539, 4.618, 2.721], [1.539, 1.539, 2.721], [4.618, 4.618, 2.721], [4.618, 1.539, 2.721], [1.539, 0.0, 3.81], [1.539, 3.079, 3.81], [4.618, 0.0, 3.81], [4.618, 3.079, 3.81], [3.079, 3.077, 4.902], [3.079, -0.002, 4.902], [6.157, 3.077, 4.902], [6.157, -0.002, 4.902], [0.0, 1.537, 5.99], [3.079, 1.537, 5.989], [3.078, 4.616, 5.989], [6.157, 4.616, 5.99], [4.618, 1.536, 7.085], [1.54, 1.536, 7.085], [4.618, 4.615, 7.085], [1.54, 4.615, 7.085], [1.539, 3.075, 8.171], [4.619, 3.075, 8.172], [1.539, -0.003, 8.172], [4.618, -0.003, 8.172], [0.001, 3.074, 9.271], [6.158, 6.152, 9.271], [3.079, 3.074, 9.27], [3.079, -0.005, 9.27], [6.158, 1.534, 10.346], [6.158, 4.613, 10.346], [3.079, 4.612, 10.345], [3.079, 1.534, 10.345], [1.541, 4.614, 11.464], [4.62, 4.614, 11.464], [1.542, 1.535, 11.464], [4.62, 1.535, 11.464], [1.534, 3.073, 13.555], [1.534, 6.152, 13.555], [4.613, 3.073, 13.555], [4.613, 6.152, 13.555], [6.151, 1.533, 14.491], [3.072, 1.533, 14.491], [6.151, 4.611, 14.491], [3.072, 4.611, 14.491], [1.536, 4.61, 16.421], [4.614, 1.531, 16.421], [1.536, 1.531, 16.421], [4.614, 4.61, 16.421], [6.152, 3.071, 17.402], [6.152, 6.149, 17.402], [3.074, 3.071, 17.402], [3.074, 6.149, 17.402], [4.614, 6.148, 19.29], [4.614, 3.069, 19.29], [1.536, 6.148, 19.29], [1.536, 3.07, 19.29], [6.152, 4.609, 20.284], [6.153, 1.53, 20.284], [3.075, 4.609, 20.284], [3.073, 1.53, 20.284], [4.614, 1.53, 22.162], [4.614, 4.609, 22.163], [1.535, 1.53, 22.163], [1.535, 4.609, 22.162]]}, "structure_relaxed_in_r2scan": {"lattice_angstrom": [[6.157, 0.0, 0.0], [0.0, 6.157, 0.0], [1.537, 3.07, 38.745]], "species": ["P", "P", "P", "P", "Mo", "Mo", "Mo", "Mo", "P", "P", "P", "P", "Si", "Si", "Si", "Si", "C", "C", "C", "C", "Si", "Si", "Si", "Si", "C", "C", "C", "C", "Si", "Si", "Si", "Si", "C", "C", "C", "C", "Si", "Si", "Si", "Si", "C", "C", "C", "C", "Si", "Si", "Si", "Si", "C", "C", "C", "C", "Si", "Si", "Si", "Si", "C", "C", "C", "C", "Si", "Si", "Si", "Si", "C", "C", "C", "C", "Si", "Si", "Si", "Si", "C", "C", "C", "C", "Si", "Si", "Si", "Si", "C", "C", "C", "C", "Si", "Si", "Si", "Si", "C", "C", "C", "C", "Si", "Si", "Si", "Si", "Mo", "Mo", "Mo", "Mo", "P", "P", "P", "P", "Mo", "Mo", "Mo", "Mo", "P", "P", "P", "P", "Mo", "Mo", "Mo", "Mo", "P", "P", "P", "P", "Mo", "Mo", "Mo", "Mo"], "cartesian_positions_angstrom": [[4.617, 0.003, -15.55], [1.538, 3.082, -15.55], [1.538, 0.003, -15.55], [4.617, 3.082, -15.55], [3.078, 0.02, -13.69], [-0.001, 3.099, -13.69], [-0.001, 6.142, -13.69], [3.078, 3.063, -13.69], [1.555, 4.62, -12.5], [4.634, 1.542, -12.501], [1.522, 1.542, -12.5], [4.6, 4.62, -12.5], [1.908, 1.541, -10.277], [4.248, 1.541, -10.278], [1.17, 4.62, -10.277], [4.987, 4.62, -10.277], [1.539, 0.002, -9.27], [1.539, 3.08, -9.269], [4.618, 0.002, -9.27], [4.618, 3.08, -9.27], [3.078, 6.13, -8.176], [3.079, 3.109, -8.176], [-0.0, 3.052, -8.176], [0.0, 0.03, -8.176], [3.079, 1.541, -7.105], [0.0, 4.619, -7.104], [3.078, 4.62, -7.071], [0.0, 1.541, -7.071], [1.545, 1.54, -5.992], [1.533, 4.619, -5.991], [4.612, 1.541, -5.992], [4.624, 4.619, -5.992], [1.539, 0.001, -4.905], [1.539, 3.08, -4.905], [4.618, 0.001, -4.905], [4.618, 3.08, -4.905], [3.079, 3.079, -3.81], [3.079, 0.0, -3.81], [6.157, 3.079, -3.81], [6.157, 0.0, -3.81], [3.079, 4.618, -2.721], [3.079, 1.539, -2.721], [6.157, 4.618, -2.721], [6.157, 1.539, -2.721], [4.618, 1.539, -1.633], [4.618, 4.618, -1.633], [1.539, 1.539, -1.633], [1.539, 4.618, -1.633], [4.618, 3.079, -0.544], [4.618, 0.0, -0.544], [1.539, 3.079, -0.544], [1.539, 0.0, -0.544], [0.0, 0.0, 0.544], [0.0, 3.079, 0.544], [3.079, 0.0, 0.544], [3.079, 3.079, 0.544], [0.0, 1.539, 1.633], [0.0, 4.618, 1.633], [3.079, 1.539, 1.633], [3.079, 4.618, 1.633], [1.539, 4.618, 2.721], [1.539, 1.539, 2.721], [4.618, 4.618, 2.721], [4.618, 1.539, 2.721], [1.539, 0.0, 3.81], [1.539, 3.079, 3.81], [4.618, 0.0, 3.81], [4.618, 3.079, 3.81], [3.078, 3.078, 4.906], [3.078, -0.001, 4.906], [6.157, 3.078, 4.906], [6.157, -0.001, 4.906], [0.0, 1.538, 5.993], [3.078, 1.538, 5.993], [3.078, 4.617, 5.993], [6.157, 4.617, 5.993], [4.618, 1.538, 7.09], [1.539, 1.538, 7.091], [4.618, 4.616, 7.09], [1.539, 4.617, 7.09], [1.539, 3.077, 8.178], [4.618, 3.077, 8.178], [1.539, -0.002, 8.178], [4.618, -0.002, 8.178], [-0.0, 3.077, 9.274], [6.157, 6.155, 9.274], [3.078, 3.077, 9.274], [3.078, -0.002, 9.274], [6.157, 1.537, 10.363], [6.157, 4.616, 10.363], [3.078, 4.616, 10.363], [3.078, 1.537, 10.363], [1.539, 4.616, 11.466], [4.617, 4.616, 11.466], [1.539, 1.537, 11.466], [4.617, 1.537, 11.466], [1.537, 3.075, 13.593], [1.537, 6.153, 13.593], [4.615, 3.075, 13.594], [4.615, 6.153, 13.594], [6.155, 1.535, 14.485], [3.076, 1.535, 14.485], [6.154, 4.614, 14.485], [3.076, 4.614, 14.485], [1.536, 4.613, 16.409], [4.615, 1.535, 16.409], [1.536, 1.535, 16.409], [4.615, 4.613, 16.409], [6.154, 3.074, 17.391], [6.154, 6.152, 17.391], [3.076, 3.074, 17.391], [3.076, 6.152, 17.391], [4.615, 6.154, 19.284], [4.615, 3.071, 19.284], [1.536, 6.15, 19.284], [1.536, 3.075, 19.284], [6.15, 4.612, 20.294], [6.158, 1.534, 20.294], [3.079, 4.612, 20.294], [3.072, 1.534, 20.294], [4.615, 1.534, 22.17], [4.615, 4.612, 22.191], [1.536, 1.534, 22.191], [1.536, 4.612, 22.17]]}}], "notes_on_the_results": {"notes": ["the search could add or remove atoms at the chemical potentials given, as if from a reservoir, and the interface energy includes what that gained; had the two crystals been their only source, with pure elements left over, the same cells would give 1.80 J/m², or less if those elements reacted in turn"]}, "run_times": ["structure search with the learned potential PET-MAD, 3 runs (124 to 148 atoms): 441 to 849 s each on 16 vCPUs (AMD EPYC, Intel Xeon).", "r²SCAN relaxation in our DFT code, 2 runs (124 atoms): 86 to 95 s each on 16 vCPUs (AMD EPYC).", "r²SCAN single point in our DFT code (124 atoms): 179 s on 16 vCPUs (AMD EPYC).", "r²SCAN single point in our DFT code (124 atoms): 108 s on 16 vCPUs (Intel Xeon)."]}